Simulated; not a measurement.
{"formula": "KBiO3", "space_group": "Pn-3", "property": "effective masses", "method": {"name": "r²SCAN without spin–orbit coupling or phonons, as the bare bands' conductivity masses, averaged over each edge's carriers at 300 K", "program": "The DFT code and BoltzTraP2 26.3.1"}, "notes": ["The distance to the next band is the least at one k-point, among the states within 0.1 eV of the edge.", "A density-of-states mass gives the effective density of states at 300 K, and can lie under the conductivity mass where a band isn't parabolic.", "Spin–orbit coupling on its heavy atoms can change the masses markedly.", "The remaining notes are on the crystal's structure and ground state.", "A real form can lie above another if it is made at high pressure or temperature. DFT can also misrank two forms, as r²SCAN puts rutile above anatase, and hcp Co above bcc.", "The gap in r²SCAN is typically 20 to 30% too narrow, by our tests."], "caution": "Some of these results are doubtful; see the notes after them.", "values": {"electron_mass_mₑ": 0.42, "electron_density_of_states_mass_mₑ": 0.41, "effective_density_of_conduction_states_at_300_K_per_cm3": 6.5e+18, "conduction_bottom_at": "Γ", "distance_to_the_next_conduction_band_eV": 1.14, "hole_mass_mₑ": 7.7, "hole_density_of_states_mass_mₑ": 4.6, "effective_density_of_valence_states_at_300_K_per_cm3": 2.5e+20, "valence_top_at": "Γ", "distance_to_the_next_valence_band_eV": 0.0}, "structure": {"origin_choice": 2, "cell": {"a": 10.038}, "sites": [["K", "4b", 0, 0, 0], ["K", "8e", 0.4058, 0.4058, 0.4058], ["Bi", "12g", 0.09, 0.75, 0.25], ["O", "12f", 0.6103, 0.25, 0.25], ["O", "24h", 0.0375, 0.086, 0.747]], "relaxed_in": "r²SCAN", "starting_structure": "a calculated one from the Materials Project"}, "ground_state": {"method": "r²SCAN", "program": "dft", "energy_above_hull_meV_per_atom": 6, "magnetic_order": "none"}, "notes_on_the_results": {"notes": ["HSE06 puts the valence top at M, so the holes' masses may differ from these.", "The gap of these bands, 1.17 eV, is well under HSE06's with spin–orbit coupling, 2.10, so their edges may be other states than the real ones, or have other shapes.", "The remaining notes are on the crystal's structure and ground state.", "The crystal lies 6 meV per atom above another structure of this formula, one built by analogy with a form of KSbO₃, in space group R-3."], "on_the_method": {"known_error": "We have no test on bands as narrow as its holes', whose masses depend strongly on the functional, and whose real carriers often hop as small polarons."}}, "run_times": {"this_property": ["r²SCAN single point with band energies, 6 runs (60 atoms, 3×3×3 k-mesh): from 21 s (bands at 11 k-points) to 2.6 min (bands at 320 k-points) on 16 vCPUs, summing to 7.8 min.", "BoltzTraP2, band interpolation and Boltzmann transport (60 atoms, 26 bands, 78 irreducible k-points): 6 s on 4 vCPUs (AMD EPYC).", "Together these used 2.1 vCPU-hours."]}}